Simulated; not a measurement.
{"formula": "Sr2PdCu4Si3", "space_group": "P-4m2", "property": "Bader charges", "method": {"name": "r²SCAN, with Bader's analysis of the density", "program": "our DFT code", "known_error": "In our tests on over 100 crystals, our DFT code's and VASP's mean charges of an element differed by 0.01 e in the median, and by about 0.3 e at most, in perchlorates, where our DFT code's match a calculation with all the electrons."}, "notes": ["Sites are numbered by element in the order of the structure's list, and are given only where an element's atoms differ by 0.05 e or more.", "A Bader charge is not an oxidation state: in a salt it's usually smaller, and in an alloy it also counts how the atoms share the space.", "Our own script averages the atoms' charges, and gives any maximum of the density on a bond between two like atoms of a non-metal or metalloid to those atoms.", "Electrons between the atoms, as in an electride, count as an atom's unless the density has a maximum there."], "structure": {"cell": {"a": 4.167, "c": 10.082}, "sites": [["Sr", "2g", 0, 0.5, 0.2509], ["Pd", "1a", 0, 0, 0], ["Cu", "1c", 0.5, 0.5, 0.5], ["Cu", "1d", 0, 0, 0.5], ["Cu", "2g", 0, 0.5, 0.8619], ["Si", "1b", 0.5, 0.5, 0], ["Si", "2g", 0, 0.5, 0.6213]], "relaxed_in": "r²SCAN", "starting_structure": "a calculated one from the Alexandria database"}, "values": {"mean_charges_e": {"Sr": 1.37, "Pd": -0.55, "Cu": -0.29, "Si": -0.35}, "charges_of_unlike_sites_e": {"Si1": -0.27, "Si2": -0.39}, "mean_basin_volumes_Å3": {"Sr": 17.2, "Pd": 20.0, "Cu": 15.5, "Si": 19.5}}, "ground_state": {"method": "r²SCAN", "program": "our DFT code", "energy_above_hull_meV_per_atom": 114, "magnetic_order": "none"}, "run_times": {"this_property": ["Our DFT code, r²SCAN single point with Bader charges (10 atoms, 486 k-points): 57 s on 4 vCPUs (Intel Xeon)."]}}